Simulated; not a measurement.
{"subject": "Diffusion of one Cu adatom on Al(111) with In in a quarter of its top layer", "series": ["Adatoms on Al(111) with In in a quarter of its top layer, in which the adatom changes", "Cu adatoms on Al(111), with a solute in a quarter of its top layer, in which the solute changes"], "substrate": "The cell has Al₆₀In₄ and one adatom, in 11.28 × 11.28 Å at 60°, and is 22.4 Å high. It was cut from the fcc crystal (a = 3.990 Å in r²SCAN+rVV10), with close-packed rows along x, and its lowest 32 atoms are held. The added element's arrangement is a chosen model, p(2×2), and wasn't compared with others, such as mixed, clustered or misfitted ones. The clean slab was relaxed in each semilocal method, also from one random shake, which found nothing lower by over 0.02 eV. No other reconstruction was tried, whatever the real face does.", "method": {"r²SCAN+rVV10": "Plane-wave PAW in the DFT code, with a cutoff of 450 eV (the middle of a smooth one), 3 × 3 k-points centred on Γ, Gaussian smearing of 0.15 eV extrapolated to zero, and a dipole correction. Sites and saddles were run without spin, unless a test of each found a lower magnetic state. Each site and saddle is converged to 0.03 eV/Å on DFT's own forces, and each saddle's DFT curvature along its path is negative or nearly zero, unless a doubt says otherwise. Forces had an SCF tolerance of 1e-6 eV an atom, which is looser than the default. Each energy had the default, and the program's search for lower electronic states.", "PBEsol": "Converged in the same way at its own lattice constant (+0.6%), with a cutoff of 420 eV. Its points began at r²SCAN+rVV10's, and it had no search of its own for other sites or paths.", "RPBE": "Converged in the same way at its own lattice constant (+1.9%), with a cutoff of 420 eV. Its points began at r²SCAN+rVV10's, and it had no search of its own for other sites or paths.", "search": "The learned potential PET-MAD-S v1.6.0, corrected to this case's 35 r²SCAN+rVV10 points, proposed the structures. From 8 unlike places it found 2 sites and traced 1 path between sites, and 5 exchanges with one surface atom, of which DFT followed the lowest if it came within about 0.6 eV of the hops. Every energy here is DFT's, but which sites a saddle joins, and the stability of each point in other directions, rest on that corrected potential.", "left_out": "The energies have no zero-point or thermal part, and no spin–orbit coupling. The cell is neutral, and the surface has no defects but those named."}, "known_errors": ["No measurement on a strained, capped, alloyed or partly covered metal was compared. Against 87 measured barriers on flat faces, mostly of metals, r²SCAN+rVV10's median error is 26% (0.08 eV), more often too high than too low, which misses our mark of 20%. Between cases that share an adatom or a substrate and differ by over 0.1 eV, it has the right order in 169 of 186 pairs, with a mean error of 47% of the mean difference. The measurements have errors too, and those of different laboratories sometimes differ severalfold. On the 67 that all three have, the median errors are 25% in r²SCAN+rVV10, 26% in PBEsol and 19% in RPBE.", "Against 26 measured adsorption energies of metal atoms, nearly all on metals, r²SCAN+rVV10's median error is 26% (0.53 eV; always guessing the measured median gives 15%), and it binds too strongly in 21. That misses our mark of 10%.", "A harder search from other starts, begun on another potential, was made for 24 random cases of this sort. It changed none of 31 barriers by over 0.03 eV, and 2 more had a value in only one of the searches. Rearranged structures are only met by chance, and it met one over 0.1 eV below the usual search's lowest in 1 of those cases. In one its lowest site was 1.6 eV (20%) higher.", "In 15 random cases on flat metals, two more layers with a finer k-mesh and more vacuum changed barriers by a mean of 0.01 eV (2% of their mean size) and at most 0.03 eV, and adsorption energies by a mean of 0.04 eV (1% or less of their mean size) and at most 0.14 eV. In 1 case the larger cell gave no barrier. In one more the two cells' lowest sites were unlike structures, 2.8 eV apart.", "In 11 random cases on flat metals, a wider cell changed barriers by a mean of 0.01 eV (3% of their mean size) and at most 0.07 eV, and adsorption energies by a mean of 0.04 eV (1% of their mean size) and at most 0.11 eV. In one more the two cells' lowest sites were unlike structures, 1.1 eV apart."], "meanings": "An adsorption energy is from the clean slab and the free atom, and is negative where the atom binds. A barrier for hopping is the highest saddle on the lowest route that was found from the adatom's lowest site to a copy of it, less that site's energy. A structure counts as rearranged, and not as a site, if an atom of the slab has left its place, or if the adatom lies over 2 Å below where it would touch the slab from above (by covalent radii). In an exchange the adatom takes a surface atom's place, and that atom becomes the adatom. Its barrier also counts from the lowest site.", "doubts": ["Some of these results are doubtful; see the notes after them."], "energies_eV": {"barrier for exchange with a surface atom": {"r²SCAN+rVV10": 0.392, "PBEsol": 0.368, "RPBE": 0.337}, "adsorption energy": {"r²SCAN+rVV10": -3.382, "PBEsol": -3.387, "RPBE": -2.635}, "adsorption energy in the rearranged structure": {"r²SCAN+rVV10": -4.076}}, "not_found": ["r²SCAN+rVV10 has no barrier for hopping in the easiest direction, as it didn't converge on a saddle at the top of the path."], "agreement_between_methods": ["The adsorption energy spans 0.752 eV among these 3 methods, or 24% of their mean size.", "They agree on the sign of each energy that more than one of them gives."], "rates_per_second": {"about": "At 25, 100, 250 and 400 °C, for crossing one copy of that saddle from the site that its barrier counts from, by transition-state theory with no tunnelling or recrossing. The prefactors haven't been checked against measurements, and an error of 0.1 eV in a barrier changes a rate 49-fold at 25 °C and 5.6-fold at 400 °C.", "exchange with a surface atom": {"prefactor": "6.2e12, 7.8e12, 1.1e13, 1.4e13 (assumed to be kT/h, so these rates may be tenfold off or more)", "r²SCAN+rVV10": "1.5e6, 3.9e7, 1.8e9, 1.6e10", "PBEsol": "3.7e6, 8.3e7, 3.1e9, 2.5e10", "RPBE": "1.2e7, 2.2e8, 6.2e9, 4.2e10", "fastest_over_slowest": "8.5, 5.5, 3.4, 2.6"}}, "routes_in_r²SCAN+rVV10": {"barrier for exchange with a surface atom": "On the corrected potential the In atom that is pushed out ends 5.8 Å from where the adatom was."}, "sites_and_saddles_in_r²SCAN+rVV10": {"lowest site": {"place": "an hcp hollow (above an atom of the second layer)", "nearest_neighbours_A": "3 Al at 2.39", "height_over_the_clean_slab's_outermost_atom_A": 0.42, "most_displaced_atom_of_the_slab": "In, by 0.21 Å", "adatom's_Bader_charge_e": -1.33, "adatom's_Hirshfeld_moment_muB": 0.0, "change_in_the_work_function_eV": 0.0, "atoms_around_the_adatom_A": "Cu 0.00 0.00 0.00; Al 1.50 0.86 -1.66; Al -1.50 0.86 -1.65; Al 0.00 -1.73 -1.65; In 0.00 3.12 -0.25; In 2.70 -1.57 -0.25; In -2.71 -1.57 -0.25; Al 0.00 0.00 -3.88"}, "saddle of the exchange": {"energy_over_the_lowest_site_eV": 0.392, "nearest_neighbours_A": "1 Al at 2.36, 1 Al at 2.40, 1 In at 2.49", "height_over_the_clean_slab's_outermost_atom_A": 0.46, "most_displaced_atom_of_the_slab": "In, by 0.98 Å, with its neighbours 1 Cu at 2.49, 1 Al at 2.79, 1 Al at 2.84 Å", "adatom's_Bader_charge_e": -0.81, "adatom's_Hirshfeld_moment_muB": 0.0, "change_in_the_work_function_eV": -0.03, "adatom's_rough_share_of_the_motion_along_the_path": 0.5, "atoms_around_the_adatom_A": "Cu 0.00 0.00 0.00; Al -1.48 -0.71 -1.69; Al 0.06 1.77 -1.62; In 2.26 -1.04 0.04; Al 0.15 -2.99 -1.55; Al 2.88 1.65 -1.60; Al -2.78 1.79 -1.63; Al 0.09 -1.49 -3.92"}, "end of the exchange": {"nearest_neighbours_A": "1 Al at 2.55, 2 Al at 2.60, 2 Al at 2.71, 2 Al at 2.77, 2 Al at 2.81", "height_over_the_clean_slab's_outermost_atom_A": -1.49, "most_displaced_atom_of_the_slab": "In, by 3.68 Å, with its neighbours 1 Al at 2.90, 2 Al at 2.98, 2 In at 3.32 Å", "adatom's_Hirshfeld_moment_muB": 0.0, "change_in_the_work_function_eV": -0.04, "atoms_around_the_adatom_A": "Cu 0.00 0.00 0.00; Al 0.00 1.56 -2.02; Al -1.40 -0.88 -2.01; Al 1.41 -0.88 -2.01; Al -1.38 2.32 0.32; Al 1.38 2.32 0.32; Al 2.75 -0.07 0.30; Al -2.75 -0.07 0.31; Al -1.38 -2.43 0.31; Al 1.38 -2.43 0.31; Al -2.84 1.55 -1.99; Al 2.84 1.55 -1.99; Al 0.00 -3.35 -2.00"}, "other site 1": {"energy_over_the_lowest_site_eV": 0.05, "place": "an fcc hollow (above no atom of the second layer)", "nearest_neighbours_A": "1 Al at 2.39, 1 Al at 2.40, 1 Al at 2.43, 1 In at 3.03", "height_over_the_clean_slab's_outermost_atom_A": 0.48, "most_displaced_atom_of_the_slab": "In, by 0.24 Å", "adatom's_Bader_charge_e": -1.22, "adatom's_Hirshfeld_moment_muB": 0.0, "change_in_the_work_function_eV": -0.01, "atoms_around_the_adatom_A": "Cu 0.00 0.00 0.00; Al -1.42 -0.91 -1.70; Al 0.08 1.68 -1.70; Al 1.53 -0.88 -1.67; In -2.61 1.51 -0.31; In 0.06 -3.18 -0.34; In 2.80 1.55 -0.34"}, "rearranged structure": {"energy_over_the_lowest_site_eV": -0.694, "place": "beneath the surface", "nearest_neighbours_A": "2 Al at 2.49, 2 Al at 2.59, 1 Al at 2.67, 1 In at 2.70, 1 Al at 2.71, 1 Al at 2.73", "height_over_the_clean_slab's_outermost_atom_A": -1.57, "most_displaced_atom_of_the_slab": "In, by 1.21 Å, with its neighbours 1 Cu at 2.70, 1 Al at 2.98, 1 Al at 2.99 Å", "adatom's_Bader_charge_e": -1.53, "adatom's_Hirshfeld_moment_muB": 0.0, "change_in_the_work_function_eV": 0.01, "atoms_around_the_adatom_A": "Cu 0.00 0.00 0.00; Al -1.43 -0.53 -1.96; Al 1.44 -0.53 -1.96; Al -1.39 -2.15 0.37; Al 1.40 -2.14 0.37; Al 0.01 1.90 -1.87; In 0.04 1.13 2.45; Al -2.66 0.34 0.42; Al 2.67 0.35 0.43; Al -1.38 2.82 0.43; Al 1.42 2.84 0.43; Al 0.01 -2.99 -1.91; Al -2.82 1.95 -1.88; Al 2.84 1.95 -1.88"}}, "clean_surface": {"work_function_eV": {"r²SCAN+rVV10": 4.18, "PBEsol": 4.08, "RPBE": 3.89}}, "free_atom": {"moment_muB": {"r²SCAN+rVV10": 1.0, "PBEsol": 1.0, "RPBE": 1.0}}, "notes_on_the_results": {"doubts": ["The search met a structure in which the atom has gone beneath the surface, or displaced or reacted with its atoms, and which is 0.69 eV lower in r²SCAN+rVV10. So any barriers are those of a metastable adatom, and the barrier to that structure, which wasn't calculated, may be lower."]}, "run_times": ["r²SCAN+rVV10 relaxation of a bulk metal in the DFT code (1 atoms): 7 s on 8 vCPUs (AMD EPYC).", "r²SCAN+rVV10 relaxation of a clean slab (64 atoms): 98 s on 16 vCPUs (AMD EPYC).", "search for sites and paths on the learned potential PET-MAD-S v1.6.0 (65 atoms): 437 s on 8 vCPUs (AMD EPYC).", "r²SCAN+rVV10 single points that steer the search in the DFT code, 5 runs (65 atoms): 36 to 127 s each on 16 vCPUs (AMD EPYC 9755, Intel Xeon, Intel Xeon 6975P-C, Intel Xeon Platinum 8488C).", "search for sites and paths on the learned potential PET-MAD-S v1.6.0, corrected to the DFT points so far, 7 runs (65 atoms): 260 to 1,155 s each on 8 vCPUs (AMD EPYC, Intel Xeon).", "r²SCAN+rVV10 points that settle a minimum, and its search for lower states, in the DFT code, 4 runs (65 atoms): 183 to 277 s each on 16 vCPUs (AMD EPYC, Intel Xeon).", "r²SCAN+rVV10 points that settle a saddle, and its search for lower states, in the DFT code, 4 runs (65 atoms): 100 to 176 s each on 16 vCPUs (AMD EPYC, Intel Xeon).", "r²SCAN+rVV10 single point of a clean slab, with the search for lower states, in the DFT code (64 atoms): 115 s on 16 vCPUs (AMD EPYC).", "r²SCAN+rVV10 states of a free atom in the DFT code (1 atoms): 31 s on 8 vCPUs (AMD EPYC).", "PBEsol relaxation of a bulk metal in the DFT code (1 atoms): 5 s on 8 vCPUs (AMD EPYC).", "PBEsol relaxation of a clean slab, 2 runs (64 atoms): 16 to 139 s each on 16 vCPUs (Intel Xeon, Intel Xeon 6975P-C).", "PBEsol single point of a clean slab, with the search for lower states, in the DFT code (64 atoms): 109 s on 16 vCPUs (Intel Xeon 6975P-C).", "PBEsol states of a free atom in the DFT code (1 atoms): 11 s on 8 vCPUs (AMD EPYC).", "PBEsol points that settle a minimum, and its search for lower states, in the DFT code (65 atoms): 115 s on 16 vCPUs (Intel Xeon).", "PBEsol points that settle a saddle, and its search for lower states, in the DFT code (65 atoms): 107 s on 16 vCPUs (AMD EPYC).", "RPBE relaxation of a bulk metal in the DFT code (1 atoms): 6 s on 8 vCPUs (AMD EPYC).", "RPBE relaxation of a clean slab, 2 runs (64 atoms): 19 to 105 s each on 16 vCPUs (Intel Xeon, Intel Xeon 6975P-C).", "RPBE single point of a clean slab, with the search for lower states, in the DFT code (64 atoms): 91 s on 16 vCPUs (AMD EPYC).", "RPBE states of a free atom in the DFT code (1 atoms): 11 s on 8 vCPUs (AMD EPYC).", "RPBE points that settle a minimum, and its search for lower states, in the DFT code (65 atoms): 186 s on 16 vCPUs (Intel Xeon).", "RPBE points that settle a saddle, and its search for lower states, in the DFT code (65 atoms): 625 s on 16 vCPUs (Intel Xeon).", "PBEsol points that settle a saddle, and its search for lower states, in the DFT code (65 atoms): 28 s on one H100.", "RPBE points that settle a saddle, and its search for lower states, in the DFT code (65 atoms): 41 s on one H100."]}